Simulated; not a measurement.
{"reaction": "[TiOCl₂(H₂O)₃] + e⁻ ⇌ [TiCl₂(OH)₂(H₂O)₂]⁻", "what": "Reduction of Ti(IV) with 2 × chloride, at a net charge of 0, to Ti(III), with no proton", "ligand": {"name": "chloride", "as_a_neutral_molecule": "HCl", "SMILES_without_its_movable_protons,_and_with_its_donors_numbered": "[Cl-:1]"}, "about": "An equilibrium in water at 25 °C and infinite dilution, of the sort that decides what wet etches, cleans and polishes dissolve and keep in solution. A complex here has one central atom, and is given in its lowest form found, with whatever number of bound waters that has. Ions and ligands are crossed to fill series, so many of these species would really precipitate, polymerise or react further, or form too slowly to be seen, and none of that is considered.", "series": ["Reduction of M(IV) with 2 × chloride, at a net charge of 0, to M(III), with no proton", "Reduction of Ti(IV) with 2 × L, at a net charge of 0, to Ti(III), with no proton", "Reduction of Ti(IV) with n × chloride, at a net charge of 0, to Ti(III), with no proton", "Reduction of Ti(IV) with 2 × chloride, at a net charge of q, to Ti(III), with no proton"], "method": {"solvent": "There are two models of the water, both inside a continuum. The fuller one gives each solute 12 explicit outer waters, beyond any that are bound to its centre. The other has no outer waters. The continuum has no hydrogen bonds, and hydrates small or highly charged ions too weakly, so without outer waters a reaction that neutralises charge is often too favourable by many powers of ten.", "structures": "The learned potential OrbMol-v2, with a cheap continuum and corrections from DFT, searched the number of bound waters, the donors, the protons' places, the shape and the conformation. The lowest forms were then relaxed in B3LYP-D4 by PySCF, in C-PCM water with SMD's radii, with def2-SVP on H to F, def2-TZVP on heavier atoms (less the main groups' f functions), and diffuse functions on N, chalcogens and halogens. They were ranked by their free energy in ωB97M-V, the main method, less 8 kJ/mol for each bound water, which is our estimate of its gain from outer waters. The lowest was given outer waters, as were any close second and any likely form with one or two more bound waters, which may last only among outer ones. The lowest of those was then taken, by that method and the potential's vibrations, or by DFT's own where those were in doubt. It's used in every method. The model with no outer waters uses the form from which that cluster was begun, which needn't be its own lowest. Except under its clusters, a species is described below as it is with no outer waters.", "outer_waters": "The learned potential searched about 250 arrangements of the outer waters on that form, and B3LYP-D4 relaxed the whole of the likeliest cluster in which the solute keeps its protons and ligands. Its vibrations are from one-sided differences of DFT's forces, less the potential's estimate of their anharmonic error. A solute X has the chemical potential of X(H₂O)₁₂, less that of (H₂O)₁₂ at a twelfth of the liquid's concentration. One minimum so stands for the liquid's many arrangements. Bound waters may come off as it relaxes, which leaves more than 12 outer ones, and those further ones are subtracted at water's own chemical potential. The solute's conformation isn't searched again among the waters, so it may keep an inner hydrogen bond that they would really open. A free ligand, or an ion with only water's ligands, usually has the mean of two or three independent searches. Any CCSD(T) value with outer waters is ωB97M-V's, plus what CCSD(T) changes in the reaction without them, in which each proton is for this counted as H₃O⁺ less H₂O. There is none if a species has another form among the waters.", "free_energies": "All methods share the terms for nuclear motion: a rigid rotor with B3LYP-D4's unscaled harmonic vibrations, from differences of its forces, with Grimme's free-rotor entropy for modes under about 100 cm⁻¹. Small imaginary wavenumbers, which waters' nearly free turns often give, count as real. The terms include the spin's multiplicity and the symmetry number, which for a complex and its clusters is that of its donors on the nearest ideal polyhedron, halved if it's chiral and its ligand isn't. A linear complex has the whole molecule's, if that is larger. Other forms, conformers and orbital degeneracy aren't counted. Solutes are at 1 mol/L, and water is the pure liquid.", "stand_ins": "So it searched again, with a closed-shell element standing in for the centre, for the outer waters of [TiOCl₂(H₂O)₃], and for the forms and outer waters of [TiCl₂(OH)₂(H₂O)₂]⁻. DFT relaxed both results with the real element, and the second was taken if it was clearly lower or a new form.", "energies": "Final energies are single points by PySCF, in the def2-TZVPD basis with density fitting, in SMD's continuum of water at 25 °C, with SMD18's radii for Br and I and at least 2 Å for each metal. Elements past Kr have def2's scalar-relativistic core potentials, and there is no other relativity, no spin–orbit coupling and no counterpoise correction. The second continuum is C-PCM, with 1.2 times the van der Waals radii (1.32 Å for H, and at least 2.4 Å for metals) and no surface tensions. The values in a vacuum are on the same structures. There most ions with two or more negative charges don't bind their last electrons, which only the basis holds in. Open shells are unrestricted. Several fillings of the centre's open shell were tried where its levels lie close.", "water": "With outer waters, a water molecule's chemical potential is the step from (H₂O)₁₂ to (H₂O)₁₃, by the means of about 16 searches of each. Without them, it's that of one molecule in the continuum, at 55.34 mol/L.", "protons": "With outer waters, the proton's chemical potential is calculated, as the step from (H₂O)₁₂ to H⁺(H₂O)₁₂. Without them it isn't calculated: its hydration free energy is −1112.5 kJ/mol, which Tissandier and colleagues derived from measurements (as given by Kelly, Cramer and Truhlar, J. Phys. Chem. B 111, 408).", "electrons": "The electron is at the standard hydrogen electrode, with H₂ gas at 1 bar calculated in the same method.", "properties": "Charges, spins and Wiberg's bond orders are of ωB97M-V's orbitals in SMD, in intrinsic atomic orbitals that are built on the free atoms' Hartree–Fock orbitals. The frontier levels are that calculation's too, where the lowest empty one is often a diffuse state, and the dipole is about the centre of mass.", "tests": "Of 464 species that were searched again with twice the starts, 13 came out over 14 kJ/mol lower with outer waters, which is 2.5 powers of ten in a constant, and 13 as much higher. The largest fall was 25 kJ/mol. Of 925 searches of outer waters on ions that had several, 1 ended over 25 kJ/mol above their middle one, or the lower of two. Such a stray is left out, but wouldn't be noticed in a complex with a ligand, which nearly always has only one. In 189 reactions with no outer waters, ωB97M-V/def2-QZVPPD was 2.9 kJ/mol from the main method on average (4.2% of their free energies' mean size). In 189 reactions with no outer waters, ωB97M-V by Psi4 was 0.9 kJ/mol from the main method on average (1.3% of their free energies' mean size).", "runs": "The runs below include those on rival forms, whose warnings needn't apply to the forms that are used."}, "doubts": ["Some of these results are doubtful; see the notes after them."], "results": [{"model": "with 12 outer waters", "equation": "[TiOCl₂(H₂O)₃] + e⁻ ⇌ [TiCl₂(OH)₂(H₂O)₂]⁻", "known_error": "Against 76 potentials that were measured, or follow from measured constants, ωB97M-V's values with 12 outer waters were 0.20 V off on average (34% of their mean size), with a mean error of +0.12. The other methods' average misses were: PBE0-D3(BJ) 0.19, r²SCAN-D4 0.31, CCSD(T) 0.08 (on 12). Between like-charged cases that differ only in the ion or the ligand, the 104 changes were off by 35% of their measured mean size, and 96% of the 83 of 0.2 V or more had the right sign. Within one oxidation state, the 46 changes were off by 14% of their measured mean size, and 100% of the 35 of 0.2 V or more had the right sign. The check of ωB97M-V, whose marks were 0.3 V, 50% and 85%, was passed. For the 5 with this case's charges, the mean error was +0.05, with a standard deviation of 0.33. For the 6 with this ligand, the mean error was +0.02, with a standard deviation of 0.19. Too few have this ion to give an error for those.", "scatter": "Independent searches of one solute's outer waters scatter by about 6 kJ/mol, which here is a standard deviation of about 0.08 in the value.", "standard potential against the hydrogen electrode, in V": {"ωB97M-V": -0.29, "PBE0-D3(BJ)": -0.36, "r²SCAN-D4": -0.8}, "agreement": "The 3 methods agree in sign, and span 0.51, or 176% of ωB97M-V's value. They share the structures and the model of the water, whose errors aren't in that spread."}, {"model": "with no outer waters", "equation": "[TiOCl₂(H₂O)₃] + e⁻ ⇌ [TiCl₂(OH)₂(H₂O)₂]⁻", "known_error": "Against 76 potentials that were measured, or follow from measured constants, ωB97M-V's values with no outer waters were 0.47 V off on average (83% of their mean size), with a mean error of +0.43. The other methods' average misses were: PBE0-D3(BJ) 0.36, r²SCAN-D4 0.27, LC-ωPBE-D3(BJ) 0.44, CCSD(T) 0.29 (on 12). Between like-charged cases that differ only in the ion or the ligand, the 104 changes were off by 29% of their measured mean size, and 99% of the 83 of 0.2 V or more had the right sign. Within one oxidation state, the 46 changes were off by 18% of their measured mean size, and 100% of the 35 of 0.2 V or more had the right sign. The check of ωB97M-V, whose marks were 0.3 V, 50% and 85%, was missed. For the 5 with this case's charges, the mean error was +0.32, with a standard deviation of 0.23. For the 6 with this ligand, the mean error was +0.51, with a standard deviation of 0.38. Too few have this ion to give an error for those.", "standard potential against the hydrogen electrode, in V": {"ωB97M-V": -0.13, "PBE0-D3(BJ)": -0.44, "r²SCAN-D4": -0.82, "LC-ωPBE-D3(BJ)": -0.27}, "agreement": "The 4 methods agree in sign, and span 0.69, or 531% of ωB97M-V's value. They share the structures and the model of the water, whose errors aren't in that spread.", "in_another_continuum": {"ωB97M-V in C-PCM": 0.0}}], "free_energy's_parts_kJ_per_mol, with H₂ as the reductant": {"ωB97M-V energy in a vacuum": 1273.9, "ωB97M-V SMD solvation": -113.0, "the protons' cited hydration": -1112.5, "B3LYP-D4 nuclear motion, with spin and symmetry": -35.5, "total with no outer waters": 12.8, "ωB97M-V change to the model with outer waters": 14.9, "total with 12 outer waters": 27.7}, "species": [{"species": "[TiOCl₂(H₂O)₃]", "spin": "singlet", "coordination_number": 6, "shape": "distorted octahedral", "opposite_each_other": ["Cl and H₂O", "Cl and H₂O", "H₂O and O"], "bonds_to_the_centre": [{"donor": "Cl", "B3LYP-D4_lengths_Å": [2.342, 2.349], "ωB97M-V_bond_orders": [0.72, 0.7]}, {"donor": "O", "B3LYP-D4_lengths_Å": [1.631], "ωB97M-V_bond_orders": [2.0]}, {"donor": "H₂O", "B3LYP-D4_lengths_Å": [2.137, 2.198, 2.506], "ωB97M-V_bond_orders": [0.33, 0.28, 0.13]}], "ωB97M-V_charges_e": {"Ti": 1.22, "Cl, on average": -0.53, "H₂O, on average": 0.15, "O": -0.61}, "most_positive_proton": {"on": "O", "ωB97M-V_charge_e": 0.446, "B3LYP-D4_bond_length_Å": 0.971}, "ωB97M-V_levels_eV": {"highest filled": -10.181, "lowest empty": 0.078}, "ωB97M-V_dipole_D": 17.08, "ωB97M-V_SMD_solvation_energy_kJ_per_mol": -198.2, "B3LYP-D4_zero_point_energy_kJ_per_mol": 208.1, "symmetry_number": 1, "searched": {"relaxations by the learned potential": 264, "constitutions ranked by DFT": 22, "forms that DFT began to relax": 7}, "other_forms": [{"form": "[TiCl₂(OH)₂(H₂O)₂]", "spin": "singlet", "shape": "octahedral", "donors": {"Cl": 2, "H₂O": 2, "OH": 2}, "free_energy_above_it_with_no_outer_waters_kJ_per_mol": {"ωB97M-V": -2.1, "PBE0-D3(BJ)": -6.7, "r²SCAN-D4": -11.1, "LC-ωPBE-D3(BJ)": 2.2}}, {"form": "[TiOCl₂(H₂O)₂]", "spin": "singlet", "shape": "square pyramidal", "donors": {"Cl": 2, "H₂O": 2, "O": 1}, "free_energy_above_it_with_no_outer_waters_kJ_per_mol": {"ωB97M-V": 5.2, "PBE0-D3(BJ)": 0.3, "r²SCAN-D4": 4.8, "LC-ωPBE-D3(BJ)": 1.3}}], "B3LYP-D4_harmonic_wavenumbers_cm⁻¹": "154i 97 103 118 136 146 153 175 196 212 216 231 241 269 322 335 358 385 401 435 484 610 637 981 1545 1576 1584 3729 3738 3763 3813 3813 3840", "B3LYP-D4_atoms_Å": "Ti 0.000 0.000 0.000; Cl -1.275 -0.060 -1.972; Cl -1.686 0.776 1.428; O 1.703 0.057 -1.388; O 0.358 2.451 -0.380; O 1.518 0.653 1.355; O 0.130 -1.571 0.419; H -0.445 2.984 -0.261; H 1.875 1.544 1.198; H 1.558 0.494 -2.244; H 0.669 2.662 -1.275; H 2.540 0.412 -1.043; H 2.270 0.068 1.548", "forms_compared_with_outer_waters": {"about": "Each is from its own search, and as DFT left it. Their free energies are by ωB97M-V and the learned potential's vibrations, and are unsure by about 10 kJ/mol. ", "forms": [{"form": "[TiOCl₂(H₂O)₃]", "spin": "singlet", "shape": "octahedral", "donors": {"Cl": 2, "H₂O": 3, "O": 1}, "free_energy_kJ_per_mol": 0}, {"form": "[TiCl₂(OH)₂(H₂O)₂]", "spin": "singlet", "shape": "octahedral", "donors": {"Cl": 2, "H₂O": 2, "OH": 2}, "free_energy_kJ_per_mol": 11}]}, "its_clusters_with_outer_waters": [{"hydrogen_bonds_given_to_the_outer_waters": 6, "hydrogen_bonds_taken_from_them": 5, "ωB97M-V_charge_on_them_e": 0.23, "B3LYP-D4_bonds_to_the_centre_Å": {"Cl": [2.398, 2.432], "O": [1.637], "H₂O": [2.072, 2.084, 2.543]}, "ωB97M-V_chemical_potential_less_that_with_no_outer_waters_kJ_per_mol": -17.6}], "the_first_cluster's_B3LYP-D4_atoms_Å": "Ti 0.000 0.000 0.000; Cl -1.182 -0.806 -1.925; Cl -2.020 -0.015 1.354; O 1.590 0.574 -1.197; O -0.829 2.227 -0.907; O 0.804 1.305 1.412; O 0.722 -1.365 0.543; H -0.319 2.942 -0.471; H 0.705 2.289 1.310; H 1.678 1.526 -1.464; H -0.634 2.295 -1.873; H 2.500 0.306 -0.851; H 1.713 1.108 1.768; O -3.776 1.160 -2.431; H -3.028 0.552 -2.265; H -3.811 1.711 -1.620; O -2.773 2.831 -4.373; H -3.195 2.260 -3.681; H -3.111 3.724 -4.204; O 0.322 3.896 0.931; H -0.539 4.242 1.286; H 0.970 4.612 1.000; O 3.172 0.509 2.350; H 2.794 -0.323 2.747; H 3.615 0.984 3.070; O -2.181 4.549 1.742; H -2.692 3.969 1.129; H -2.476 5.451 1.543; O 2.000 3.147 -2.030; H 1.689 3.764 -1.349; H 1.285 3.125 -2.703; O -0.211 2.447 -3.580; H -1.113 2.654 -3.941; H -0.013 1.550 -3.892; O -3.322 2.690 -0.027; H -3.416 1.943 0.588; H -2.411 2.551 -0.400; O 1.813 -1.698 3.083; H 1.471 -1.747 2.163; H 1.050 -1.315 3.575; O 3.993 0.090 -0.275; H 3.854 0.269 0.682; H 4.373 0.918 -0.654; O -0.480 -0.539 4.190; H -0.961 -0.338 3.362; H -0.287 0.330 4.574; O 4.695 2.387 -1.651; H 5.139 3.117 -1.194; H 3.794 2.721 -1.849"}, {"species": "[TiCl₂(OH)₂(H₂O)₂]⁻", "spin": "doublet", "spins_tried": ["doublet"], "ωB97M-V_⟨S²⟩": 0.752, "coordination_number": 6, "shape": "distorted octahedral", "opposite_each_other": ["Cl and Cl", "H₂O and OH", "H₂O and OH"], "bonds_to_the_centre": [{"donor": "Cl", "B3LYP-D4_lengths_Å": [2.497, 2.512], "ωB97M-V_bond_orders": [0.47, 0.46]}, {"donor": "OH", "B3LYP-D4_lengths_Å": [1.88, 1.945], "ωB97M-V_bond_orders": [0.87, 0.73]}, {"donor": "H₂O", "B3LYP-D4_lengths_Å": [2.32, 2.331], "ωB97M-V_bond_orders": [0.21, 0.21]}], "ωB97M-V_charges_e": {"Ti": 1.21, "Cl, on average": -0.69, "H₂O, on average": 0.11, "OH, on average": -0.52}, "ωB97M-V_spin_on_the_centre": 0.97, "most_positive_proton": {"on": "O", "ωB97M-V_charge_e": 0.425, "B3LYP-D4_bond_length_Å": 0.971}, "ωB97M-V_levels_eV": {"highest filled": -7.422, "lowest empty": 0.61}, "ωB97M-V_dipole_D": 10.36, "ωB97M-V_SMD_solvation_energy_kJ_per_mol": -311.2, "B3LYP-D4_zero_point_energy_kJ_per_mol": 195.9, "symmetry_number": 2, "searched": {"relaxations by the learned potential": 264, "constitutions ranked by DFT": 17, "forms that DFT began to relax": 12}, "other_forms": [{"form": "[TiCl₂(OH)₂(H₂O)]⁻", "spin": "doublet", "shape": "trigonal bipyramidal", "donors": {"Cl": 2, "H₂O": 1, "OH": 2}, "free_energy_above_it_with_no_outer_waters_kJ_per_mol": {"ωB97M-V": 0.1, "PBE0-D3(BJ)": -5.5, "r²SCAN-D4": -1.6, "LC-ωPBE-D3(BJ)": -4.1}}, {"form": "[TiCl₂(OH)₂]⁻", "spin": "doublet", "shape": "tetrahedral", "donors": {"Cl": 2, "OH": 2}, "free_energy_above_it_with_no_outer_waters_kJ_per_mol": {"ωB97M-V": 13.4, "PBE0-D3(BJ)": 0.5, "r²SCAN-D4": 9.2, "LC-ωPBE-D3(BJ)": 4.0}}], "B3LYP-D4_harmonic_wavenumbers_cm⁻¹": "6i 75 84 92 114 127 136 157 168 174 180 182 193 213 214 246 367 390 411 462 512 537 555 599 703 1554 1564 3745 3747 3778 3817 3824 3826", "B3LYP-D4_atoms_Å": "Ti 0.000 0.000 0.000; Cl 0.976 1.355 1.876; Cl -1.659 -1.119 -1.494; O -0.589 -1.503 1.667; O 1.488 -1.096 -0.345; O -1.948 0.961 0.846; O 0.215 1.457 -1.270; H -0.562 -1.100 2.550; H -1.481 -1.876 1.582; H 1.679 -1.881 0.189; H -1.761 1.810 1.278; H -2.612 1.151 0.162; H -0.246 1.309 -2.111", "its_clusters_with_outer_waters": [{"hydrogen_bonds_given_to_the_outer_waters": 5, "hydrogen_bonds_taken_from_them": 7, "ωB97M-V_charge_on_them_e": -0.15, "B3LYP-D4_bonds_to_the_centre_Å": {"Cl": [2.479, 2.596], "OH": [1.884, 1.964], "H₂O": [2.257, 2.393]}, "ωB97M-V_chemical_potential_less_that_with_no_outer_waters_kJ_per_mol": -9.8}], "the_first_cluster's_B3LYP-D4_atoms_Å": "Ti 0.000 0.000 0.000; Cl 1.492 0.989 1.716; Cl -1.791 -0.810 -1.696; O -0.747 -1.549 1.462; O 1.250 -1.274 -0.603; O -1.748 1.184 1.127; O 0.213 1.594 -1.127; H -0.087 -2.235 1.742; H -1.145 -1.188 2.287; H 2.167 -1.362 -0.270; H -1.551 2.146 1.288; H -2.620 1.159 0.662; H -0.446 1.680 -1.833; O 3.154 -1.656 2.420; H 2.640 -0.825 2.347; H 3.576 -1.728 1.532; O -1.200 3.787 1.631; H -0.510 3.999 0.948; H -1.956 4.352 1.413; O 4.565 1.055 -0.832; H 5.387 1.218 -1.318; H 3.837 1.241 -1.485; O 4.095 -1.564 -0.153; H 4.326 -0.639 -0.413; H 4.160 -2.098 -0.978; O 2.021 -1.247 -3.181; H 1.233 -1.300 -3.767; H 1.651 -1.280 -2.257; O 1.069 -3.395 2.258; H 1.258 -4.009 1.532; H 1.878 -2.821 2.326; O 2.524 1.439 -2.582; H 1.706 1.548 -2.032; H 2.427 0.526 -2.938; O -1.927 -0.128 3.513; H -1.987 0.473 2.731; H -2.841 -0.387 3.705; O 4.125 -2.881 -2.615; H 3.336 -2.385 -2.950; H 3.842 -3.807 -2.575; O 0.742 4.048 -0.250; H 0.530 4.645 -0.982; H 0.573 3.127 -0.606; O -0.409 -1.258 -4.542; H -0.907 -1.068 -3.717; H -0.518 -0.458 -5.080; O -4.045 0.935 -0.342; H -3.559 0.307 -0.918; H -4.719 0.396 0.101"}], "notes_on_the_results": {"doubts": ["[TiOCl₂(H₂O)₃]: It has an imaginary wavenumber of 154i cm⁻¹, which was counted as real, so it may not be a minimum."]}, "run_times": ["a search by a learned potential (OrbMol-v2, with a cheap continuum), with single points by B3LYP-D4 in C-PCM water in PySCF, 2 runs (3 to 16 atoms): 18 to 237 s each on 8 vCPUs (AMD EPYC).", "relaxation of the likeliest forms by B3LYP-D4 in C-PCM water, in PySCF, 5 runs (13 atoms): 59 to 557 s each on 8 vCPUs (AMD EPYC).", "a search by a learned potential (OrbMol-v2, with a cheap continuum), with single points and forces by B3LYP-D4 in C-PCM water in PySCF, 2 runs (16 atoms): 296 to 364 s each on 8 vCPUs (AMD EPYC, Intel Xeon).", "relaxation of the likeliest forms by B3LYP-D4 in C-PCM water, in PySCF (3 atoms): 17 s on 4 vCPUs (AMD EPYC).", "vibrations by B3LYP-D4 in C-PCM water, in PySCF, 4 runs (2 to 10 atoms): 5 to 236 s each on 4 vCPUs (AMD EPYC).", "def2-TZVPD single points in PySCF, in four functionals in SMD water, and in ωB97M-V also in C-PCM and a vacuum, 12 runs (2 to 13 atoms): 5 to 384 s each on 4 vCPUs (AMD EPYC, Intel Xeon).", "vibrations by B3LYP-D4 in C-PCM water, in PySCF, 5 runs (10 to 13 atoms): 127 to 194 s each on 16 vCPUs (AMD EPYC).", "a search for forms with more bound waters by a learned potential (OrbMol-v2, with a cheap continuum), with single points by B3LYP-D4 in C-PCM water in PySCF (16 atoms): 47 s on 8 vCPUs (AMD EPYC).", "a search of outer waters by a learned potential (OrbMol-v2, with a cheap continuum), 3 runs (49 atoms): 497 to 800 s each on 32 vCPUs (AMD EPYC, Intel Xeon).", "relaxation with outer waters by B3LYP-D4 in C-PCM water, in PySCF, 6 runs (49 atoms): 689 to 1,261 s each on 16 vCPUs (AMD EPYC).", "a search of outer waters by a learned potential (OrbMol-v2, with a cheap continuum), with a closed-shell stand-in for the centre, 3 runs (49 atoms): 737 to 1,462 s each on 32 vCPUs (AMD EPYC, Intel Xeon).", "def2-TZVPD single points in PySCF, in three functionals in SMD water, 3 runs (49 atoms): 1,052 to 1,348 s each on 16 vCPUs (AMD EPYC, Intel Xeon).", "vibrations with outer waters by B3LYP-D4 in C-PCM water, in PySCF, 5 runs (49 atoms): 1,430 to 1,878 s each on 32 vCPUs (AMD EPYC, Intel Xeon).", "a search by a learned potential (OrbMol-v2, with a cheap continuum and a closed-shell stand-in for the centre), with single points and forces by B3LYP-D4 in C-PCM water in PySCF (13 atoms): 201 s on 8 vCPUs (Intel Xeon).", "relaxation by B3LYP-D4 in C-PCM water, in PySCF (2 atoms): 17 s on 4 vCPUs (AMD EPYC)."]}